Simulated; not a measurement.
{"property": "core-level binding energies and their shifts (XPS)", "surface": "bare Si₀.₅Ge₀.₅(100), with buckled dimers (p(2×2))", "species": "SiF4 (silicon tetrafluoride), after a reaction on the surface. It is split into F3Si (bonded to the surface's Ge) and F (bonded to the surface's Si). Within the adsorbate 1 Si–F bond opened.", "structure_from": "r²SCAN+rVV10 in our DFT code relaxed it, after a search with a learned potential. That search was for the whole adsorbate and met this product on the way, so other products may lie lower, and the barrier to it wasn't calculated. In that functional it lies at -1.47 eV from the clean slab and the free adsorbate.", "series": ["Core levels of the products of the adsorption of the compounds SiX4 on bare Si₀.₅Ge₀.₅(100), with buckled dimers (p(2×2)), changing the ligands", "Core levels of the products of the adsorption of SiF4 on the bare (100) faces of group IV, changing the crystal", "Core levels of the products of the adsorption of SiF4 on Si₀.₅Ge₀.₅(100), changing how the surface is ended"], "slab": "The slab was cut from the bulk crystal, with 7 atomic layers and an H-capped back. The lowest 2 layers and their H are held. Here its cell has 29 Si, 28 Ge, 16 H and 4 F in all, on 1.22 nm², which makes 0.82 of the added species per nm². The alloy is one random arrangement, with each layer half Ge and every dimer Si–Ge, whereas Ge gathers at a real face.", "definition": "A binding energy is the energy that takes one electron out of that atom's core shell, with the other electrons relaxed and the nuclei held, as in the main line of an X-ray photoelectron spectrum (XPS). It counts from the clean face's vacuum level, with the substrate's own lines held where they are on the clean face, as spectra are aligned in practice. A measured spectrum counts from the sample's Fermi level, and so lies several eV lower, so it's the distances between the lines here, the substrate's included, that compare with one. A shift is this line less the other, so that a positive one is a higher binding energy. Its initial-state part is the change in the depth of the shell's Kohn–Sham level without a hole, and its final-state part is the rest, which is negative where the hole is better screened. Satellites, multiplets and vibrations are left out.", "method": "Plane-wave PAW DFT in VASP 6.6.1, in r²SCAN, HSE06 and PBEsol, all on that one structure, with a cutoff of 450 eV, real-space projectors, Gaussian smearing of 0.05 eV, a shifted 2×2 mesh, and the Coulomb kernel cut off across the vacuum. The PAW files are Si_GW, Ge_d, H and F. Each energy is the difference of two self-consistent total energies, with and without the hole (ΔSCF). The hole is spherical and has no spin, and the rest of the core is frozen. The runs have no spin. The electron leaves the slab. Our own classical correction turns the thin slab, with a hole in every cell, into a thick solid with one hole. It treats the hole as a charge in a layered dielectric (after Komsa and Pasquarello, Phys. Rev. Lett. 110, 095505, 2013), whose permittivity is the slab's own answer to a field in r²SCAN. With a hole the bands' fillings are held, with few or no empty bands, so VASP's warnings of too few bands and of their order are expected. The energy is minimised until a step gains under 3 meV, or for at most 16 steps (twice, if those still gain over 30), in PBEsol from the ground state's orbitals, and then in each other functional from the last one's. That aims at the state which grows out of the ground state, though where the hole pulls an empty level down, electrons can drift into it. Ge's 3d shell is in the valence, so a hole in its 3p shell stands in for one in 3d. HSE06 took one point of that mesh, plus r²SCAN's change from there to the whole mesh. Charges are Bader's, from critic2, and count the hole's own. They're only a rough guide to a shift, since a hole makes its atom's basin swell, and the border between two atoms of one element moves easily. So a species' gain of Bader electrons overstates what the hole draws from the slab, most of all where its atom is bonded to the surface. A bond here is a distance within about 0.4 Å of the sum of two covalent radii.", "scale": "The calculation gives only differences, so each functional is made to match one measured line of each element, which no shift depends on: Si 2p3/2 at 107.1 eV in SiH4 gas (our estimate from the 107.3 eV that Ozaki et al., 2016 give for Si 2p, which we take for the doublet's centre); F 1s at 694.31 eV in HF gas (as given by Beach, 1985); Ge 3d5/2 at 36.85 eV in GeH4 gas (our estimate from the unresolved doublet's 36.9 eV in Perry and Jolly, 1973, on a later calibration).", "known_errors": "Our lab check was on bare and ended faces of Si, Ge, diamond and SiC, small organic molecules on Si and Ge, and bare III–V faces. r²SCAN missed 31 measured shifts between two lines of one element in one sample by 0.12 eV on average, or 25% of their mean size (HSE06 by 0.12 eV and PBEsol by 0.14 eV), and by 0.6 at most, and had the right sign in 24 of the 25 of 0.2 eV or more. It missed 6 distances between lines of unlike elements by 0.17 eV on average, or 0.06% (HSE06 by 0.16 eV and PBEsol by 0.24 eV), and by 0.3 at most. In a change of those from one species or surface to another it missed by 0.23 eV, or 25% of the changes' mean size. That met our own marks. It had no case like this one, with such a species on this sort of substrate, so these values' errors may be larger. On the molecules by which we chose the PAW files, r²SCAN's shifts differed on average from those of all-electron PySCF, whose whole core relaxes, by 0.18 eV for Si (7%; 6 molecules; 0.11 eV in the final-state part alone), 0.03 eV for F (3%; 8 molecules; 0.01 eV in the final-state part alone) and 0.04 eV for Ge (1%; 5 molecules; 0.10 eV in the final-state part alone). In tests on a few insulators and semiconductors, a line moved by 0.03 eV on average and 0.16 at most with the holes twice as far apart, at the same coverage (21 holes, in PBEsol); by 0.03 eV on average and 0.10 at most with a thicker slab (9 holes, in PBEsol); by 0.01 eV on average and 0.08 at most with a finer k-mesh (15 holes, in PBEsol); by 0.03 eV on average and 0.13 at most with a cutoff of 600 eV and exact projectors (9 holes, in r²SCAN). Between our thin slabs of one compound, the distance of the substrate's own lines from each other varies by up to about 0.4 eV (0.7 in SrTiO₃). No shift of a surface species from a free molecule was checked against measurements, and such a one also has the error of the face's vacuum level. The lines are for this coverage, and include the field of the species in the other cells. In three PBEsol tests outside metals, a quarter of the coverage moved a line by 0.14 to 0.37 eV, or 14 to 27% of the species' change to the vacuum level. A line also depends on its structure: bonds 0.02 Å shorter moved one molecule's Hf 4f by 0.22 eV.", "substrate": {"about": "Its own lines are of a hole on one atom near the clean slab's middle, which is only 4 Å under its outermost atoms, moved by their initial-state shifts to the mean of that element's atoms there.", "binding_energy_eV": {"Si 2p3/2": {"r²SCAN": 104.21, "HSE06": 104.23, "PBEsol": 104.29}, "Ge 3d5/2": {"r²SCAN": 33.92, "HSE06": 33.94, "PBEsol": 33.93}}, "standard_deviation_of_those_atoms'_levels_in_r²SCAN_eV": {"Si": 0.13, "Ge": 0.08}, "electronic_permittivity_in_the_slab's_middle_in_r²SCAN": 13.7, "change_of_the_vacuum_level_from_the_clean_face's_in_r²SCAN_eV": 0.42}, "lines": [{"line": "Si 2p3/2", "atom": "Si1", "which_is": "Si in F3Si, bonded to 3 F, and to Ge of the surface", "atoms_like_it_with_itself": 1, "bond_lengths_ang": {"F": [1.58, 1.58, 1.59], "surface Ge": [2.34]}, "height_over_the_clean_face's_outermost_heavy_atom_ang": 1.6, "binding_energy_eV": {"r²SCAN": 107.84, "HSE06": 107.89, "PBEsol": 107.57}, "shifts": [{"from": "the substrate's own line", "eV": {"r²SCAN": 3.63, "HSE06": 3.66, "PBEsol": 3.28}, "initial-state_part_in_r²SCAN_eV": 1.82, "final-state_part_in_r²SCAN_eV": 1.81}, {"from": "free SiF4's Si bonded to 4 F", "eV": {"r²SCAN": -4.03, "HSE06": -4.08, "PBEsol": -4.02}, "initial-state_part_in_r²SCAN_eV": -0.89, "final-state_part_in_r²SCAN_eV": -3.14}], "in_r²SCAN": {"bader_charge_without_and_with_the_hole_e": [2.52, 2.41], "species'_gain_of_bader_electrons_with_the_hole": 0.75, "correction_for_the_hole's_images_already_included_eV": 2.6}}, {"line": "F 1s", "atom": "F2", "which_is": "F, bonded to Si of the surface", "atoms_like_it_with_itself": 1, "bond_lengths_ang": {"surface Si": [1.61]}, "height_over_the_clean_face's_outermost_heavy_atom_ang": 1.1, "binding_energy_eV": {"r²SCAN": 690.4, "HSE06": 690.25, "PBEsol": 690.31}, "shifts": [{"from": "free SiF4's F bonded to Si", "eV": {"r²SCAN": -4.17, "HSE06": -4.3, "PBEsol": -4.22}, "initial-state_part_in_r²SCAN_eV": -1.03, "final-state_part_in_r²SCAN_eV": -3.14}], "in_r²SCAN": {"bader_charge_without_and_with_the_hole_e": [-0.86, -0.06], "species'_gain_of_bader_electrons_with_the_hole": 0.12, "correction_for_the_hole's_images_already_included_eV": 2.46}}, {"line": "F 1s", "atom": "F3", "which_is": "F in F3Si, bonded to Si", "atoms_like_it_with_itself": 3, "bond_lengths_ang": {"Si": [1.58]}, "height_over_the_clean_face's_outermost_heavy_atom_ang": 2.4, "binding_energy_eV": {"r²SCAN": 691.7, "HSE06": 691.62, "PBEsol": 691.56}, "shifts": [{"from": "free SiF4's F bonded to Si", "eV": {"r²SCAN": -2.87, "HSE06": -2.94, "PBEsol": -2.97}, "initial-state_part_in_r²SCAN_eV": -0.62, "final-state_part_in_r²SCAN_eV": -2.25}], "in_r²SCAN": {"bader_charge_without_and_with_the_hole_e": [-0.84, -0.02], "species'_gain_of_bader_electrons_with_the_hole": 0.44, "range_of_the_like_atoms'_initial-state_shifts_from_this_one_eV": [0.0, 0.1], "correction_for_the_hole's_images_already_included_eV": 2.83}}, {"line": "Ge 3d5/2", "atom": "Ge4", "which_is": "surface Ge bonded to 3 Si, and to Si of the species", "atoms_like_it_with_itself": 1, "bond_lengths_ang": {"Si": [2.41, 2.42, 2.45], "species Si": [2.34]}, "height_over_the_clean_face's_outermost_heavy_atom_ang": -0.5, "binding_energy_eV": {"r²SCAN": 34.15, "HSE06": 34.22, "PBEsol": 34.15}, "shifts": [{"from": "the substrate's own line", "eV": {"r²SCAN": 0.24, "HSE06": 0.29, "PBEsol": 0.23}, "initial-state_part_in_r²SCAN_eV": 0.08, "final-state_part_in_r²SCAN_eV": 0.16}], "in_r²SCAN": {"bader_charge_without_and_with_the_hole_e": [-0.37, -1.17], "correction_for_the_hole's_images_already_included_eV": 2.26}}, {"line": "Si 2p3/2", "atom": "Si5", "which_is": "surface Si bonded to 3 Ge, and to F of the species", "atoms_like_it_with_itself": 1, "bond_lengths_ang": {"Ge": [2.4, 2.4, 2.45], "species F": [1.61]}, "height_over_the_clean_face's_outermost_heavy_atom_ang": -0.5, "binding_energy_eV": {"r²SCAN": 105.33, "HSE06": 105.37, "PBEsol": 105.31}, "shifts": [{"from": "the substrate's own line", "eV": {"r²SCAN": 1.12, "HSE06": 1.14, "PBEsol": 1.02}, "initial-state_part_in_r²SCAN_eV": 0.77, "final-state_part_in_r²SCAN_eV": 0.35}], "in_r²SCAN": {"bader_charge_without_and_with_the_hole_e": [1.12, 0.43], "correction_for_the_hole's_images_already_included_eV": 2.23}}], "agreement_of_the_functionals": {"shifts_whose_sign_they_agree_on": 6, "shifts_whose_sign_they_disagree_on": 0, "their_mean_span": "0.14 eV, or 5% of the shifts' mean size"}, "clean_face's_top_atoms'_binding_energies_in_r²SCAN_eV": ["Ge bonded to Si and 2 Ge, 0.0 Å deep: 33.40", "Si bonded to 3 Ge, 0.9 Å deep: 104.36", "Ge bonded to 2 Si and Ge, 0.0 Å deep: 33.38", "Ge bonded to 3 Si, 0.1 Å deep: 33.32", "Si bonded to Si and 2 Ge, 0.9 Å deep: 104.31", "Si bonded to 2 Si and Ge, 0.9 Å deep: 104.28", "Ge bonded to Si and 3 Ge, 1.5 Å deep: 33.81", "Si bonded to Si and 3 Ge, 1.6 Å deep: 104.17"], "structure": {"about": "In Å, with z along the outward normal. The atoms with lines are numbered, and the rest of the species and the slab's nearest atoms follow.", "cell_ang": [[11.067, 0.0, 0.0], [0.0, 11.067, 0.0], [0.0, 0.0, 23.0]], "atoms": ["Si1 0.00 0.00 0.00", "F2 3.01 -2.88 -0.49", "F3 -0.74 -1.13 0.81", "Ge4 0.91 -0.79 -2.01", "Si5 2.69 -2.48 -2.01", "F -1.09 1.11 -0.32", "F 1.05 0.67 0.96", "Ge 1.69 -4.31 -3.21", "Ge 4.54 -1.43 -3.11", "Si 1.84 1.09 -3.20", "Si -0.93 -1.68 -3.31", "Si 0.43 -2.98 -4.76", "Si -3.05 3.24 -2.43", "Ge 3.20 -0.20 -4.74"]}, "run_times": ["the ground state of a slab in VASP, in PBEsol and then r²SCAN, with its answer to a field (77 atoms): 604 s on 16 vCPUs (AMD EPYC).", "the ground state of a slab in VASP, in PBEsol and then r²SCAN and then HSE06 (77 atoms): 1,428 s on 16 vCPUs (AMD EPYC).", "a core hole of a slab in VASP, in PBEsol and then r²SCAN, 5 runs (77 atoms): 353 to 697 s each on 16 vCPUs (AMD EPYC, Intel Xeon).", "a core hole of a slab in VASP, in PBEsol and then r²SCAN and then HSE06, 5 runs (77 atoms): 727 to 1,107 s each on 16 vCPUs (AMD EPYC, Intel Xeon)."]}